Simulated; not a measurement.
{"fragment": "CHOH", "formula": "CH2O", "covered_by": "(Cp)*, 2 in the cell, or 1.3 a nm²", "abbreviations": {"Cp": "cyclopentadienyl, C5H5"}, "face": "Rh(111)", "about": "Part of a network of reactions for the thermal atomic layer deposition of Rh on itself. The slab was cut from the crystal at rev-vdW-DF2's lattice (a = 3.811 Å), and is 6.6 Å thick, with its lowest 50% of atoms held. In rev-vdW-DF2's tests of this slab with Cl, CO and an adatom, a finer k-mesh than the energies' moved an energy of adsorption by up to 0.01 eV (0.6%), a wider cell (where the site was the same) by 0.04 eV (2.1%), and more held layers by 0.06 eV (3.0%), where the percentages are of those energies' mean size. The clean slab has no moment in rev-vdW-DF2, but r²SCAN+rVV10 has a magnetic state that is 3 meV an atom lower, which isn't used.", "method": "Plane-wave PAW DFT in our DFT code. rev-vdW-DF2 made the structures and vibrations, from starts that learned potentials proposed, and r²SCAN+rVV10, optB88-vdW and RPBE are single points on those structures. optB88-vdW is close kin to rev-vdW-DF2, so their agreement shows little. RPBE has no dispersion, so it binds large fragments too weakly, to the slab and to each other. A star marks what is adsorbed. Energies are electronic, with no zero-point energy unless they say so. PET-MAD ran with D3 dispersion. The slab is Rh100, with its lowest 50 atoms held, in a cell of 1.57 nm² by 22.5 Å, with a dipole correction. Its k-mesh is 2×2 shifted for structures and 3×3 for energies, which are extrapolated from a Gaussian smearing of 0.2 eV. Each energy had a search for lower electronic states. rev-vdW-DF2's also tested for a magnet, and the other methods have spin only where it found one. In a bond or a structure the slab's atoms are marked (s) and the layer's (l), and z is from the slab's highest atom under the layer alone. Atoms count as bonded within 1.22 times the sum of their covalent radii plus 0.1 Å, and hollows of different stacking aren't told apart. Wavenumbers are with the slab held still, so by the reduced mass the stretch of a bond to one of its atoms is too low, by up to about half where that atom is much the lighter. The layer is held still too, so the stretch of a heavy atom's bond to one of its light atoms can be several times too low. The layer's copies are spectators, and whatever the equation names is added to them. Every structure has that same count, which stay whole on the slab but are arranged anew, and its energy is taken against the layer alone, as its own search arranged it, which needn't be the lowest way. What is added can squeeze the spectators into the rest of a small cell, which can cost more than on a wide face at this coverage. Only a metal atom that is added, bare or in a complex, may bond to spectators, and not if one of its ligands is their like. Any other bond to one counts as another species, and so as another step. Whether such a layer would form, or last at a process's temperature, isn't tested here.", "the_layer_alone_in_rev-vdW-DF2": {"copies_by_their_bonds": {"C to 1 Rh (×5)": 2}}, "known_errors": ["Against 9 binding energies of H, O and small molecules on Ru, Rh and Ir, derived from measurements, the mean absolute error was 0.33 eV (29% of the mean size) in rev-vdW-DF2, 0.49 (43%) in r²SCAN+rVV10, 0.33 (29%) in optB88-vdW and 0.29 (25%) in RPBE. In rev-vdW-DF2, all of them were too strong. RPBE's error is mostly that of NH₃ and two alkanes, which it binds too weakly or not at all. In rev-vdW-DF2, 7 differences between them of over 0.2 eV (0.61 on average) were 25% off, and 100% had the right sign. So rev-vdW-DF2 missed our pass mark (0.2 eV and 25%, with differences under 50% off and 85% right in sign). Trends between faces are barely tested. No measured case had a halogen, a precursor or a large ligand, or was on Mo or a compound.", "That check is of clean faces. Among spectators only two values were checked, water's binding among O on Ru and CO's barrier to burning among O on Rh (with 0.44 of a layer, against the measured 0.5), and the mean absolute error was 0.18 eV (20% of the mean size) in rev-vdW-DF2, 0.33 (37%) in r²SCAN+rVV10, 0.18 (21%) in optB88-vdW and 0.27 (30%) in RPBE. These are too few for a pass.", "A lower arrangement may exist. A fragment that is no step's reactant has seldom had such a start.", "Of 161 random states and tops on covered faces, a search twice as long from another seed found one lower by over 0.1 eV for 29 (18%), by 1.12 eV at most, and only a higher one for 25. It found one for 1 of the 2 that had none.", "In 14 random cases with no spin in the narrower cells, VASP's r²SCAN+rVV10 gave the saddles' heights over their two ends within 0.008 eV of this program's on average (1.0% of their mean size), and 0.04 eV at worst."], "search": "The learned potential PET-MAD relaxed 73 starts, and then 32 changes to the lowest. Some were set aside, as it bonded to a spectator (2 starts). Another learned potential relaxed the lowest again. DFT relaxed 4 of the proposed structures.", "reaction": "CH4(g) + H2O(g) → CHOH* + 2 H2(g)", "its_energy_eV": {"covered": {"rev-vdW-DF2": 1.21, "r²SCAN+rVV10": 1.28, "optB88-vdW": 1.19, "RPBE": 1.93, "range": "0.74 eV, 53% of their mean size (0.09 eV without RPBE)", "signs": "agree"}, "clean": {"rev-vdW-DF2": 1.21, "r²SCAN+rVV10": 1.27, "optB88-vdW": 1.21, "RPBE": 1.91}}, "rise_from_the_clean_face_eV": {"rev-vdW-DF2": 0.0, "r²SCAN+rVV10": 0.01, "optB88-vdW": -0.01, "RPBE": 0.02, "range": "0.03 eV, of values near zero (0.02 eV without RPBE)", "signs": "too near zero to tell"}, "in_rev-vdW-DF2": {"bonded": "C to 2 Rh", "bonded_on_the_clean_face": "C to 2 Rh", "bonds_to_the_slab_Å": {"C1–Rh(s)": [2.05, 2.06]}, "own_bonds_Å": {"C1–H2": 1.11, "C1–O3": 1.37, "O3–H4": 0.99}, "bader_charge_e": -0.14, "bader_charges_e": {"C1": 0.34, "H2": 0.04, "O3": -1.04, "H4": 0.52}, "work_function_eV": {"the_layer_alone": 4.38, "with_it": 4.43}, "wavenumbers_cm-1": "92 123 277 321 408 479 793 1063 1133 1338 2861 3275", "to_the_nearest_spectators_Å": ["H4–H(l) 3.02", "C1–H(l) 3.78"], "structure_Å": "C1 0.00 0.00 1.54; H2 0.03 -0.98 2.06; O3 -0.03 0.95 2.52; H4 -0.08 1.84 2.08; Rh(s) -1.32 0.14 -0.03; Rh(s) 1.33 0.14 -0.02; H(l) 1.01 4.62 2.50; H(l) -3.66 -0.03 2.48"}, "notes": ["Some of the clean face's values are from a cell of another width."], "run_times": ["a search for a fragment's layers with the learned potential PET-MAD (160 atoms): 1,438 s on 16 vCPUs (AMD EPYC).", "anneals by molecular dynamics, and relaxations with a learned potential, and not DFT (120 atoms): 133 s on one shared H100.", "relaxations with a learned potential, and not DFT, 2 runs (120 to 124 atoms): 1 to 2 s each on one shared H100.", "rev-vdW-DF2 relaxation of a slab in our DFT code, 8 runs (120 to 124 atoms): 124 to 452 s each on 16 vCPUs (AMD EPYC, Intel Xeon).", "rev-vdW-DF2 single point on a slab in our DFT code, with a search for lower electronic states, 4 runs (120 to 124 atoms): 63 to 3,073 s each on 16 vCPUs (AMD EPYC, Intel Xeon).", "a search for a fragment's poses with the learned potential PET-MAD (104 atoms): 295 s on 16 vCPUs (AMD EPYC).", "a search for a fragment's poses among spectators with the learned potential PET-MAD (124 atoms): 472 s on 16 vCPUs (Intel Xeon).", "r²SCAN+rVV10 single point on a slab in our DFT code, with a search for lower electronic states, 2 runs (120 to 124 atoms): 304 to 813 s each on 16 vCPUs (AMD EPYC, Intel Xeon).", "optB88-vdW single point on a slab in our DFT code, with a search for lower electronic states, 2 runs (120 to 124 atoms): 116 to 145 s each on 16 vCPUs (AMD EPYC).", "RPBE single point on a slab in our DFT code, with a search for lower electronic states, 2 runs (120 to 124 atoms): 152 to 235 s each on 16 vCPUs (Intel Xeon).", "rev-vdW-DF2 force constants of an adsorbate by finite differences in our DFT code (124 atoms): 2,388 s on 16 vCPUs (Intel Xeon)."]}